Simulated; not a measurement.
{"formula": "LiH2SI", "space_group": "Pmma", "property": "refractive index and optical absorption", "method": {"name": "r²SCAN+rVV10 by independent particles, moved to HSE06's gap, without excitons, local fields, phonons or spin–orbit coupling", "program": "dft", "known_error": "In our tests on 54 crystals with direct gaps over 1.2 eV, it missed the refractive index measured below the gap by 3% on average, while Abbe numbers were about a quarter too high, and absorption near the edge was often only half the measured."}, "notes": ["Local fields would lower the index and the absorption most for light polarised perpendicular to its layers. In our tests on four layered semiconductors, that index less the one within the layers was 0.2 to 0.6 too high, so a large birefringence may be half the real one, and a small one many times too small or of the wrong sign. If p, d or f levels of I form a band edge, spin–orbit coupling mixes them, which can shrink the spread between polarisations.", "Coordinates of k are in the reciprocal axes of the conventional cell.", "The remaining notes are on the crystal's structure and ground state.", "The gap in r²SCAN+rVV10 is typically 20 to 30% too narrow, by our tests.", "With spin–orbit coupling a gap in r²SCAN+rVV10 is usually too narrow, so it needn't be nearer the real one than the gap without."], "caution": "Some of these results are doubtful; see the notes after them.", "structure": {"cell": {"a": 7.11, "b": 4.274, "c": 6.415}, "sites": [["Li", "2a", 0, 0, 0], ["H", "4k", 0.25, 0.2282, 0.4374], ["S", "2e", 0.25, 0, 0.2907], ["I", "2f", 0.25, 0.5, 0.8215]], "relaxed_in": "r²SCAN+rVV10", "starting_structure": "a calculated one, made by putting other elements into a structure from the Materials Project or the Crystallography Open Database and relaxing it with the learned potential PET-OMat"}, "values": {"refractive_index_at_long_wavelengths": 1.9, "electronic_permittivity": 3.62, "refractive_index_at_589_nm": 1.95, "refractive_index_at_589_nm_by_polarisation": {"along a": 1.84, "along b": 1.96, "along c": 2.05}, "birefringence_at_long_wavelengths": 0.187, "birefringence_at_589_nm": 0.215, "abbe_number": 25, "onset_of_direct_absorption_at_1_per_μm_eV": 4.98, "onset_above_band_gap_eV": 0.28, "onset_of_direct_absorption_at_10_per_μm_eV": 5.21, "direct_absorption_at_589_nm_per_μm": 0, "efficiency_of_an_ideal_solar_cell_0.5_μm_thick_by_direct_absorption_percent": 0.0}, "ground_state": {"method": "r²SCAN+rVV10", "program": "dft", "energy_above_hull_meV_per_atom": 7, "magnetic_order": "none"}, "notes_on_the_results": {"notes": ["Every transition is moved up by 0.68 eV, which makes the least direct gap 4.97 eV, as in HSE06. The band gap in HSE06 is 4.70 eV, and without phonons nothing is absorbed between the two.", "The transition across r²SCAN+rVV10's least direct gap, at a point near k = (0.21, 0.5, 0.5), is allowed: its Kane energy 2|p|²/m is 1.39 eV, as a mean over polarisations (0.00 along a, 0.00 along b and 4.2 along c).", "Some polarisation reaches 1 per μm at 4.97 eV, and at 5.38 eV all of them do, a spread of 0.42 eV. By axis, it is first reached at 5.14 eV along a, 5.38 eV along b and 4.97 eV along c.", "Up to 12 eV, the mean ε₂, smoothed by 0.1 eV, has peaks of 5.4 at 6.0 eV, 6.0 at 7.6 eV and 3.7 at 11.5 eV.", "Spin–orbit coupling, which is left out, narrows the least direct gap by 0.32 eV, and may move the onsets by as much.", "The onsets share the error of HSE06's gap. In our tests on crystals other than halides to which it gave 4 to 6 eV, HSE06 missed 14 measured band gaps by 0.4 eV on average, nearly always too narrow, and 28 edges of absorption by as much, either way."]}, "run_times": {"this_property": ["HSE06 single point with band energies (10 atoms, 45 k-points, bands at 10 k-points): 13 s on 16 vCPUs (Intel Xeon).", "r²SCAN+rVV10 single point with independent-particle optics (10 atoms, 90 k-points, 45-point k-mesh for the optics, 67 bands, k·p interpolation between the k-points): 36 s on 4 vCPUs (Intel Xeon).", "r²SCAN+rVV10 single point with independent-particle optics (10 atoms, 90 k-points, 1 k-point for the optics, 21 empty bands): 25 s on 4 vCPUs (Intel Xeon).", "Together these used 7.5 vCPU-minutes."]}}